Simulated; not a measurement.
{"formula": "Cs3Sr2Cl7", "space_group": "I4/mmm", "property": "electric field gradients and quadrupole couplings", "method": {"name": "r²SCAN+rVV10", "program": "dft", "known_error": "In our tests on 74 crystals, 83 quadrupole couplings of various elements lay typically 10% from the measured ones, and within 25% four times in five, though small ones can be far off."}, "notes": ["The gradients are for atoms at rest. Vzz is the tensor's principal value of largest size. A coupling is the size of eQVzz/h, for the isotope's tabulated quadrupole moment Q (Stone, IAEA, INDC(NDS)-0833, 2021). A site's number counts its element's sites in the structure's order.", "The remaining notes are on the crystal's structure and ground state.", "The gap of a halide in r²SCAN+rVV10 is typically 25 to 35% too narrow, by our tests."], "caution": "Some of these results are doubtful; see the notes after them.", "values": {"sites": {"Cs1": {"Vzz_1e21_V_per_m2": 1.16, "asymmetry": 0.0, "isotope": "133Cs", "quadrupole_coupling_size_MHz": 0.096, "highest_NQR_line_MHz": 0.021}, "Cs2": {"Vzz_1e21_V_per_m2": -4.56, "asymmetry": 0.0, "isotope": "133Cs", "quadrupole_coupling_size_MHz": 0.378, "highest_NQR_line_MHz": 0.081}, "Sr": {"Vzz_1e21_V_per_m2": -0.79, "asymmetry": 0.0, "isotope": "87Sr", "quadrupole_coupling_size_MHz": 5.81, "highest_NQR_line_MHz": 0.969}, "Cl1": {"Vzz_1e21_V_per_m2": 1.48, "asymmetry": 0.0, "Vzz_axis": "along c (towards a neighbouring Sr)", "isotope": "35Cl", "quadrupole_coupling_size_MHz": 2.93, "highest_NQR_line_MHz": 1.46}, "Cl2": {"Vzz_1e21_V_per_m2": 0.046, "asymmetry": 0.0, "Vzz_axis": "along c (towards a neighbouring Sr)", "isotope": "35Cl", "quadrupole_coupling_size_MHz": 0.09, "highest_NQR_line_MHz": 0.045}, "Cl3": {"Vzz_1e21_V_per_m2": 1.03, "asymmetry": 0.9, "Vzz_axis": "at right angles to c (towards a neighbouring Sr)", "isotope": "35Cl", "quadrupole_coupling_size_MHz": 2.04, "highest_NQR_line_MHz": 1.15}}}, "structure": {"cell": {"a": 5.601, "c": 28.317}, "sites": [["Cs", "2a", 0, 0, 0], ["Cs", "4e", 0, 0, 0.1816], ["Sr", "4e", 0, 0, 0.3998], ["Cl", "2b", 0, 0, 0.5], ["Cl", "4e", 0, 0, 0.3003], ["Cl", "8g", 0, 0.5, 0.0956]], "relaxed_in": "r²SCAN+rVV10", "starting_structure": "a calculated one, made by putting other elements into a structure from the Materials Project or the Crystallography Open Database and relaxing it with the learned potential PET-OMat"}, "ground_state": {"method": "r²SCAN+rVV10", "program": "dft", "energy_above_hull_meV_per_atom": 35, "magnetic_order": "none"}, "notes_on_the_results": {"notes": ["By Löwdin's projections, Cl1's p orbital along the axis of Vzz holds 1.82 electrons, and the two across it 1.85 each on average; Cl2's p orbital along the axis of Vzz holds 1.83 electrons, and the two across it 1.86 each on average; Cl3's p orbital along the axis of Vzz holds 1.81 electrons, and the two across it 1.84 each on average. These counts move charge from anions to cations, so they compare only between sites with like neighbours, and to about 0.03 electron. In our tests an imbalance of under 0.2 electron followed the gradient poorly.", "Where the asymmetry is near 1, Vzz's sign and axis say little."]}, "run_times": {"this_property": ["r²SCAN+rVV10 single point with electric field gradients (12 atoms, 100 k-points): 30 s on 4 vCPUs (Intel Xeon).", "r²SCAN+rVV10 single point (12 atoms, 100 k-points): 37 s on 4 vCPUs (Intel Xeon).", "Together these used 4.5 vCPU-minutes."]}}